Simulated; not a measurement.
{"formula": "SrYCuSeS2", "space_group": "Cmcm", "property": "electronic permittivity and Born charges", "method": {"name": "HSE06 perturbation theory, with the ions held, on the structure from r²SCAN", "program": "dft", "known_error": "In our tests of HSE06 on 19 crystals without moments, the electronic permittivity was typically 2% from the measured one, and at worst 35% too low."}, "notes": ["The indices and the reflectance, at normal incidence, hold well below the gap and above the vibrations, and the polarisability is by Clausius and Mossotti's relation. A single permittivity is a mean over directions, and the single index and the reflectance follow from the mean electronic permittivity. The principal indices are listed lowest first, and the birefringence is their spread.", "Tensors have x along a and y in the plane of a and b, and a Born tensor is that of the atom at its site's listed position, with a row for each direction of the field.", "The structure's stability wasn't tested in HSE06.", "The remaining notes are on the crystal's structure and ground state.", "r²SCAN puts Cu's and Ag's filled d levels too high, so such a compound's gap is typically 0.6 to 1.1 eV too narrow, and can close."], "caution": "Some of these results are doubtful; see the notes after them.", "structure": {"cell": {"a": 3.974, "b": 13.28, "c": 10.52}, "sites": [["Sr", "4c", 0, 0.2379, 0.25], ["Y", "4a", 0, 0, 0], ["Cu", "4c", 0, 0.5276, 0.25], ["Se", "4c", 0, 0.9156, 0.25], ["S", "8f", 0, 0.3689, 0.5734]], "relaxed_in": "r²SCAN", "starting_structure": "a calculated one from the Open Quantum Materials Database"}, "values": {"electronic_permittivity": 5.67, "refractive_index": 2.38, "principal_refractive_indices": [2.267, 2.436, 2.436], "birefringence": 0.169, "reflectance_below_the_gap": 0.167, "electronic_polarisability_Å3_per_formula_unit": 20.2, "electronic_permittivity_tensor": [[5.93, 0, 0], [0, 5.14, 0], [0, 0, 5.94]], "born_charges_e": [{"site": "Sr", "mean": 2.77, "tensor": [[2.66, 0, 0], [0, 3.38, 0], [0, 0, 2.26]]}, {"site": "Y", "mean": 3.66, "tensor": [[4.26, 0, 0], [0, 2.22, 0.12], [0, 0.34, 4.5]]}, {"site": "Cu", "mean": 0.41, "tensor": [[0.53, 0, 0], [0, 0.44, 0], [0, 0, 0.27]]}, {"site": "Se", "mean": -2.2, "tensor": [[-1.97, 0, 0], [0, -1.9, 0], [0, 0, -2.73]]}, {"site": "S", "mean": -2.32, "tensor": [[-2.74, 0, 0], [0, -2.07, 0.32], [0, 0.46, -2.15]]}]}, "ground_state": {"method": "r²SCAN", "program": "dft", "energy_above_hull_meV_per_atom": 16, "magnetic_order": "none"}, "notes_on_the_results": {"notes": ["Those differ slightly, which adds to the error of any difference between the runs, and can by itself fail a check.", "The field's k-mesh was a little too coarse. So HSE06's response is corrected by two thirds of the change that r²SCAN shows from that mesh to a converged one, since HSE06's electronic permittivity changed by about that share in our tests. Uncorrected, the mean electronic permittivity is 5.57.", "Where the gap without exact exchange is narrow or closed, as it is here, HSE06's electronic permittivity can be far off."]}, "run_times": {"this_property": ["HSE06 single point (12 atoms, 24 k-points): 10 s on 16 vCPUs (AMD EPYC).", "HSE06 DFPT permittivity and Born charges with their ground state (12 atoms, 24 k-points): 32 min on 16 vCPUs (Intel Xeon).", "r²SCAN DFPT permittivity and Born charges with their ground state (12 atoms, 24 k-points): 95 s on 16 vCPUs (Intel Xeon).", "r²SCAN DFPT permittivity and Born charges with their ground state (12 atoms, 81 k-points, further k-points of its own for the field's response): 55 s on 16 vCPUs (AMD EPYC).", "Together these used 9.2 vCPU-hours."]}}